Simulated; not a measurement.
{"formula": "Zr5NbMn6", "space_group": "Immm", "property": "electric field gradients and quadrupole couplings", "method": {"name": "r²SCAN", "program": "dft", "known_error": "In our tests on 74 crystals, none a known magnet or with a U, 83 quadrupole couplings lay typically 10% from the measured ones, but small ones can be far off, and in four salts with nearly degenerate d orbitals Fe's Mössbauer splittings were mostly 1.6 to 3 times too large."}, "notes": ["The gradients are for atoms at rest. Vzz is the tensor's principal value of largest size. A coupling is the size of eQVzz/h, for the isotope's tabulated quadrupole moment Q (Stone, IAEA, INDC(NDS)-0833, 2021). A site's number counts its element's sites in the structure's order.", "The gradients are those of the magnetic state, whose order, uneven filling of the orbitals or slight distortion can give a site a gradient or an asymmetry that the structure's symmetry forbids. Where it makes a site's atoms differ, the largest is given. An NQR line leaves out the hyperfine field of that order, which would split it.", "The remaining notes are on the crystal's structure and ground state.", "r²SCAN can give a metal moments that are too large, or that the real one lacks, and can choose the wrong order.", "r²SCAN's large moments on Mn made several metals' volumes over 5% too large in our tests."], "structure": {"cell": {"a": 4.634, "b": 6.955, "c": 13.78}, "sites": [["Zr", "2a", 0, 0, 0], ["Zr", "4i", 0, 0, 0.3109], ["Zr", "4j", 0.5, 0, 0.1565], ["Nb", "2d", 0.5, 0, 0.5], ["Mn", "4h", 0, 0.2113, 0.5], ["Mn", "8l", 0, 0.2836, 0.1524]], "relaxed_in": "r²SCAN", "starting_structure": "a guess, made by putting other elements into a known structure and scaling its cell"}, "values": {"sites": {"Zr1": {"Vzz_1e21_V_per_m2": -7.08, "asymmetry": 0.45, "isotope": "91Zr", "quadrupole_coupling_size_MHz": 30.1, "highest_NQR_line_MHz": 8.72}, "Zr2": {"Vzz_1e21_V_per_m2": 1.91, "asymmetry": 0.69, "isotope": "91Zr", "quadrupole_coupling_size_MHz": 8.12, "highest_NQR_line_MHz": 2.26}, "Zr3": {"Vzz_1e21_V_per_m2": -4.13, "asymmetry": 0.76, "isotope": "91Zr", "quadrupole_coupling_size_MHz": 17.6, "highest_NQR_line_MHz": 4.84}, "Nb": {"Vzz_1e21_V_per_m2": -2.25, "asymmetry": 0.35, "Vzz_axis": "along a", "isotope": "93Nb", "quadrupole_coupling_size_MHz": 17.4, "highest_NQR_line_MHz": 2.87}, "Mn1": {"Vzz_1e21_V_per_m2": 0.74, "asymmetry": 0.0, "isotope": "55Mn", "quadrupole_coupling_size_MHz": 5.92, "highest_NQR_line_MHz": 1.78}, "Mn2": {"Vzz_1e21_V_per_m2": -2.14, "asymmetry": 0.19, "isotope": "55Mn", "quadrupole_coupling_size_MHz": 17.1, "highest_NQR_line_MHz": 5.1}}}, "ground_state": {"method": "r²SCAN", "program": "dft", "energy_above_hull_meV_per_atom": 108, "magnetic_order": "ferrimagnetic"}, "notes_on_the_results": {"notes": ["By Löwdin's projections, Nb's d orbitals hold 4.68 electrons, and dxy + dx²−y² − (dxz + dyz)/2 − dz² is +0.02, with z along the axis of Vzz. These counts move charge from anions to cations, so they compare only between sites with like neighbours, and to about 0.03 electron. A positive imbalance makes Vzz more positive, but uneven p orbitals, which aren't counted, often outweigh it.", "At Zr1, Zr2, Zr3, Mn1 and Mn2, a coarser mesh of k-points may change the gradient by up to a quarter, or by 0.04 × 10²¹ V/m² where it is small."]}, "run_times": {"this_property": ["r²SCAN single point with electric field gradients, 2 runs (12 atoms, spin-polarised): 38 s (432 k-points) and 74 s (960 k-points) on 16 vCPUs (AMD EPYC).", "r²SCAN single point (12 atoms, 432 k-points, spin-polarised): 49 s on 16 vCPUs (AMD EPYC).", "Together these used 43 vCPU-minutes."]}}